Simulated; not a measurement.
{"formula": "EuMnI4", "space_group": "P2/m", "property": "altermagnetism and spin splitting", "method": {"name": "r²SCAN+U+rVV10 (U = 1.7 eV on Mn)", "program": "dft", "known_error": "Its classing of a given order agreed with a second analysis for all 137 antiferromagnets in our tests, so it is as sure as the calculated order and structure."}, "notes": ["These values belong to the calculated collinear order, which may well not be the real one, and another order would have others.", "The values leave out spin–orbit coupling.", "The remaining notes are on the crystal's structure and ground state.", "r²SCAN can make the volume of a compound of divalent Eu 5% too small.", "r²SCAN puts europium's filled 4f states too high, so the real gap may be much wider than r²SCAN's.", "With spin–orbit coupling a gap in r²SCAN+U+rVV10 is usually too narrow, so it needn't be nearer the real one than the gap without.", "r²SCAN+U+rVV10 can choose the wrong magnetic order, or give one to a crystal that really has none."], "caution": "The crystal's structure or ground state is in some doubt; see the notes after the results.", "structure": {"cell": {"a": 6.918, "b": 4.338, "c": 7.695, "beta": 89.35}, "sites": [["Eu", "1a", 0, 0, 0], ["Mn", "1f", 0, 0.5, 0.5], ["I", "2m", 0.2418, 0, 0.6428], ["I", "2n", 0.2625, 0.5, 0.1917]], "relaxed_in": "r²SCAN+U+rVV10 (U = 1.7 eV on Mn)", "starting_structure": "a calculated one, made by putting other elements into a structure from the Materials Project or the Crystallography Open Database and relaxing it with the learned potential PET-OMat"}, "values": {"is_altermagnet": false, "largest_spin_moment_within_a_sphere_μB": 6.91}, "ground_state": {"method": "r²SCAN+U+rVV10", "program": "dft", "energy_above_hull_meV_per_atom": 33, "magnetic_order": "antiferromagnetic", "kind_of_order_is_decided_in_this_method": false}, "notes_on_the_results": {"notes": ["In the calculated order, Mn spins are parallel out to 4.34 Å, and opposed in all of the Mn–Mn pairs at 6.92 Å and in none at 7.70 Å. In the calculated order, Eu spins are parallel out to 4.34 Å, and opposed in all of the Eu–Eu pairs at 6.92 Å and in none at 7.70 Å. The real crystal's pattern can be another.", "It isn't an altermagnet, since a translation takes one spin's atoms to the other's, which makes the two spins' bands the same at every k-point. None of the orders that were searched is one.", "The remaining notes are on the crystal's structure and ground state.", "The magnetic order is undecided, since the lowest states are too close to rank with confidence."]}}